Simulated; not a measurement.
{"formula": "TaNb2Sb", "space_group": "P4_2/mmc", "property": "plasma frequency and Fermi velocity", "method": {"name": "r²SCAN", "program": "The DFT code and BoltzTraP2 26.3.1", "known_error": "In our tests on 28 metals, its plasma frequencies missed the measured ones by 13% in the median and were mostly too high, most of all in the magnets Fe and FeSn, at 1.7 and 2.6 times the measured."}, "notes": ["BoltzTraP2 interpolated the bands from 2275 irreducible k-points. The sums over the Fermi surface are at 300 K, without spin–orbit coupling. The plasma frequency is Drude's, unscreened. All electrons are taken to have one mean free path λ, which isn't calculated. Correlations that make electrons heavier are left out."], "structure": {"cell": {"a": 5.268, "c": 5.294}, "sites": [["Ta", "2e", 0, 0, 0.25], ["Nb", "4k", 0.2493, 0.5, 0.5], ["Sb", "2c", 0, 0.5, 0]], "relaxed_in": "r²SCAN", "starting_structure": "a calculated one from the Open Quantum Materials Database"}, "values": {"plasma_frequency_eV": 2.42, "rms_fermi_velocity_1e5_m_per_s": 3.65, "resistivity_times_mean_free_path_1e-16_ohm_m2": 32.0, "lowest_plasma_frequency_eV": 2.39, "highest_plasma_frequency_eV": 2.44, "resistivity_times_mean_free_path_along_best_axis_1e-16_ohm_m2": 31.4, "resistivity_times_mean_free_path_along_worst_axis_1e-16_ohm_m2": 33.3}, "ground_state": {"method": "r²SCAN", "program": "dft", "energy_above_hull_meV_per_atom": 1, "magnetic_order": "none"}, "notes_on_the_results": {"notes": ["The plasma frequency is 2.44 eV in the ab plane and 2.39 along c, with a root mean square of 2.42. On their own k-mesh, these sums have 0.31 states per eV and atom at the Fermi level.", "The resistivity times λ is 31.4 × 10⁻¹⁶ Ω m² in the ab plane and 33.3 along c, with a harmonic mean of 32.0."]}, "run_times": {"this_property": ["r²SCAN single point with band energies, 2 runs (8 atoms, 288 k-points): 13 s (bands at 60 k-points) and 16 s (bands at 144 k-points) on 4 vCPUs (AMD EPYC).", "r²SCAN single point with band energies, 8 runs (8 atoms, 288 k-points): from 9 s (bands at 356 k-points) to 20 s (bands at 1,137 k-points) on 16 vCPUs (AMD EPYC), summing to 2.0 min.", "BoltzTraP2, band interpolation and Boltzmann transport, 5 runs (8 atoms, 10 bands): from 3 s (60 irreducible k-points) to 52 s (2,275 irreducible k-points) on 4 vCPUs (AMD EPYC), summing to 75 s.", "Together these used 40 vCPU-minutes."]}}